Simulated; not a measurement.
{"formula": "CaCu3Ti4O12", "space_group": "Im-3", "property": "band gap", "method": {"name": "HSE06, without phonons or spin–orbit coupling", "program": "dft", "known_error": "In our tests on nine magnetic oxides of copper, HSE06's gap was always wider than the measured one, by 1.4 eV on average."}, "notes": ["Whether the gap is direct is judged in the zone of the magnetic cell, which is twice as large as the crystal's primitive cell and folds its bands.", "Excitations within a partly filled d shell can absorb light far below this gap.", "The remaining notes are on the crystal's structure and ground state.", "r²SCAN can choose the wrong magnetic order, or give one to a crystal that really has none."], "values": {"band_gap_eV": 3.23, "gap_type": "indirect", "least_direct_gap_eV": 3.33, "sizes_of_the_largest_moments_within_atomic_spheres_μB": {"Cu": 0.74}}, "measured": ["Measured: band gap 1.27 eV (indirect).", "Measured: band gap 1.6 eV (powder, optical absorption at room temperature).", "Measured: ordered moment 1 μB (perovskite-like, powder, for Cu, neutron diffraction).", "Measured: ordered moment 0.796 μB (for Cu, at 2 K, by neutron diffraction, on a single crystal).", "Measured: smallest direct gap 2.2 eV (powder, optical absorption at room temperature)."], "structure": {"cell": {"a": 7.387}, "sites": [["Ca", "2a", 0, 0, 0], ["Cu", "6b", 0, 0.5, 0.5], ["Ti", "8c", 0.25, 0.25, 0.25], ["O", "24g", 0, 0.1777, 0.3032]], "relaxed_in": "r²SCAN", "starting_structure": "a measured one from the Crystallography Open Database"}, "ground_state": {"method": "r²SCAN", "program": "dft", "energy_above_hull_meV_per_atom": 11, "band_gap_eV": 1.23, "magnetic_order": "antiferromagnetic"}, "run_times": {"this_property": ["HSE06 single point with band energies (40 atoms, 3×3×3 k-mesh, bands at 3 k-points, spin-polarised): 3.6 min on 32 vCPUs (AMD EPYC)."]}}